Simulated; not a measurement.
{"formula": "Zr2Ru5GaB2", "space_group": "P4/mbm", "property": "Mössbauer parameters", "of": {"nucleus": "99Ru"}, "method": {"name": "r²SCAN", "program": "dft", "known_error": "In our tests its isomer shifts missed 11 measured ones by 0.06 mm/s on average, of a range of 1.9."}, "notes": ["The parameters are for atoms at rest. Velocities are for the γ ray of 89.4 keV. The coupling is eQVzz, for the excited level's tabulated quadrupole moment Q of +231 mb (Stone, IAEA, INDC(NDS)-0833, 2021). A site's number counts its element's sites in the structure's order.", "The isomer shift is against Ru metal, from the density at the nucleus by a straight line that is fitted to the measured shifts of 11 sites. Four of those are complex ions, which we calculated in salts of our own choice. We haven't compared this nucleus's calculated couplings with measured ones."], "values": {"sites": {"Ru1": {"isomer_shift_mm_per_s": -0.11, "quadrupole_coupling_mm_per_s": -0.59, "Vzz_1e21_V_per_m2": -7.56, "asymmetry": 0.17, "Vzz_axis": "at right angles to c"}, "Ru2": {"isomer_shift_mm_per_s": -0.28, "quadrupole_coupling_mm_per_s": -0.17, "Vzz_1e21_V_per_m2": -2.22, "asymmetry": 0.49, "Vzz_axis": "at right angles to c"}}, "mean_isomer_shift_mm_per_s": -0.25}, "structure": {"cell": {"a": 9.319, "c": 3.07}, "sites": [["Zr", "4g", 0.1751, 0.6751, 0], ["Ru", "2c", 0, 0.5, 0.5], ["Ru", "8j", 0.0708, 0.2155, 0.5], ["Ga", "2a", 0, 0, 0], ["B", "4g", 0.3754, 0.8754, 0]], "relaxed_in": "r²SCAN", "starting_structure": "a calculated one from the Alexandria database"}, "ground_state": {"method": "r²SCAN", "program": "dft", "energy_above_hull_meV_per_atom": 0, "magnetic_order": "none"}, "notes_on_the_results": {"notes": ["At Ru2, a coarser mesh of k-points changes the quadrupole coupling by 0.02 mm/s.", "By Löwdin's projections, Ru1's d orbitals hold 7.27 electrons, and dxy + dx²−y² − (dxz + dyz)/2 − dz² is +0.17, with z along the axis of Vzz; Ru2's d orbitals hold 7.35 electrons, and dxy + dx²−y² − (dxz + dyz)/2 − dz² is +0.10, with z along the axis of Vzz. These counts move charge from anions to cations, so they compare only between sites with like neighbours, and to about 0.03 electron. A positive imbalance makes Vzz more positive, but uneven p orbitals, which aren't counted, often outweigh it."]}, "run_times": {"this_property": ["r²SCAN single point with electric field gradients, 2 runs (20 atoms): 12 s (324 k-points) and 17 s (700 k-points) on 16 vCPUs (AMD EPYC).", "r²SCAN single point (20 atoms, 324 k-points): 20 s on 16 vCPUs (AMD EPYC).", "Together these used 13 vCPU-minutes."]}}